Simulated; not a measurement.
{"formula": "Ba5P4", "space_group": "Cmce", "property": "band gap under pressure", "method": {"name": "r²SCAN+rVV10, from cells of slightly less and more volume with the shape and atoms relaxed, at 0 K", "program": "dft", "known_error": "In our tests of r²SCAN on nine mostly stiff crystals without moments, the gap's dE/d ln V was on average 1.0 eV from the measured one and its dE/dP 7 meV per GPa, though a soft crystal's error per GPa can be many times that."}, "notes": ["The remaining notes are on the crystal's structure and ground state.", "The gap in r²SCAN+rVV10 is typically 20 to 30% too narrow, by our tests."], "structure": {"cell": {"a": 16.526, "b": 8.346, "c": 8.429}, "sites": [["Ba", "4a", 0, 0, 0], ["Ba", "16g", 0.1471, 0.1686, 0.3359], ["P", "8d", 0.1975, 0, 0], ["P", "8f", 0, 0.0977, 0.5961]], "relaxed_in": "r²SCAN+rVV10", "starting_structure": "a calculated one from the Materials Project"}, "values": {"gap_slope_with_pressure_meV_per_GPa": -49.2, "gap_slope_with_log_volume_eV": 1.91, "least_direct_gap_slope_with_log_volume_eV": 1.17, "hydrostatic_bulk_modulus_GPa": 38.8}, "ground_state": {"method": "r²SCAN+rVV10", "program": "dft", "energy_above_hull_meV_per_atom": 0, "band_gap_eV": 1.12, "magnetic_order": "none"}, "notes_on_the_results": {"notes": ["With 2% less and more volume (steps of 0.02 in ln V), and the shape and atoms relaxed, the pressure changes by +0.81 and −0.74 GPa, which is a bulk modulus of 38.8 GPa. Each 1% of volume changes a by 0.34%, b by 0.33% and c by 0.34%.", "The r²SCAN+rVV10 gap changes by −39 meV when squeezed and by +37 meV when stretched, so dE/d ln V is 1.91 eV and dE/dP is −49.2 meV per GPa.", "The least direct gap changes by −25 meV when squeezed and by +22 meV when stretched, so its dE/d ln V is 1.17 eV and its dE/dP is −30.1 meV per GPa."]}, "run_times": {"this_property": ["r²SCAN+rVV10 relaxation in a fixed cell, 6 runs (18 atoms, 90 k-points): from 12 s (1 step) to 26 s (4 steps) on 16 vCPUs (AMD EPYC), summing to 1.9 min.", "r²SCAN+rVV10 single point with band energies, 3 runs (18 atoms, 3×3×3 k-mesh, bands at 26 k-points): 7 to 11 s each on 16 vCPUs (AMD EPYC), summing to 28 s.", "Together these used 38 vCPU-minutes."]}}